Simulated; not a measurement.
{"formula": "Ba2PtAl", "space_group": "R3m", "property": "one free layer's structure and bands, and the energy to peel it off the crystal", "method": {"name": "r²SCAN+rVV10", "program": "dft", "known_error": "In our tests its exfoliation energies lay within the wide scatter of measurements for three crystals and 35% under the one measurement for a fourth, and of gapless layers only graphene has been compared, whose work function it put 0.3 eV too low."}, "notes": ["Energies are for each Å² that the layer has in the crystal.", "The layer's values leave out spin–orbit coupling.", "The layer was relaxed with about 14 Å of vacuum between its images, keeping its symmetry, and wasn't tested for distortions or unstable vibrations. Its cell is converged to about 0.3% by its stress, with any steps made between relaxations in fixed cells.", "The space group and the ground state are the bulk crystal's, as are the sizes of the errors in the later notes, though their warnings about the method hold for the layer too.", "The remaining notes are on the crystal's structure and ground state.", "r²SCAN+rVV10 can give a metal moments that are too large, or that the real one lacks, and can choose the wrong order."], "caution": "Some of these results are doubtful; see the notes after them.", "values": {"exfoliation_energy_meV_per_Å2": 35.4, "exfoliation_energy_meV_per_atom": 149, "layer_band_gap_eV": 0.0, "layer_states_at_fermi_level_per_eV_per_atom": 0.93, "layer_work_function_eV": 2.46, "layer_magnetic_order": null, "layer_thickness_between_outermost_nuclei_Å": 4.25, "layer_strain_when_freed_percent": 1.9, "layer_spacing_in_the_crystal_Å": 8.77, "shortest_contact_between_layers_Å": 4.95}, "structure": {"free_layer": {"layer_group_in_its_standard_setting": "p-6m2", "cell": {"a": 4.502, "b": 4.502, "gamma": 120.0}, "columns": ["element", "x", "y", "height_Å"], "atoms": [["Ba", 0.0, 0.0, -2.123], ["Ba", 0.0, 0.0, 2.123], ["Pt", 0.3333, 0.6667, 0.0], ["Al", 0.6667, 0.3333, 0.0]], "relaxed_in": "r²SCAN+rVV10"}, "bulk_crystal": {"cell": {"a": 4.418, "c": 26.311}, "sites": [["Ba", "3a", 0, 0, 0], ["Ba", "3a", 0, 0, 0.1721], ["Pt", "3a", 0, 0, 0.4196], ["Al", "3a", 0, 0, 0.7527]], "relaxed_in": "r²SCAN+rVV10", "starting_structure": "a calculated one from the Alexandria database"}}, "ground_state": {"method": "r²SCAN+rVV10", "program": "dft", "energy_above_hull_meV_per_atom": 56, "magnetic_order": "ferromagnetic", "kind_of_order_is_decided_in_this_method": false}, "notes_on_the_results": {"notes": ["Those differ slightly, which adds to the error of any difference between the runs, and can by itself fail a check.", "The crystal's moments died in the free layer, and its values are without them. But its runs passed through a lower state on the way, so it may well be magnetic, and no order is given.", "The shortest contact between the crystal's layers is Ba–Ba, which may be partly a chemical bond, unlike those in the van der Waals crystals of our tests.", "The remaining notes are on the crystal's structure and ground state.", "The magnetic order is undecided, since a rougher run with opposed spins, which are slight within the atomic spheres, ended near or below parallel spins and wasn't followed up."]}, "run_times": {"this_property": ["r²SCAN+rVV10 single point, 2 runs (4 atoms, 1,352 k-points, spin-polarised): 54 to 82 s each on 16 vCPUs (AMD EPYC).", "r²SCAN+rVV10 single point, 3 runs (4 atoms, cell with vacuum): from 21 s (144 k-points) to 2.3 min (169 k-points, spin-polarised) on 4 vCPUs (AMD EPYC), summing to 4.3 min.", "r²SCAN+rVV10 relaxation in a fixed cell (4 atoms, 169 k-points, spin-polarised, cell with vacuum, 4 steps): 2.4 min on 16 vCPUs (AMD EPYC).", "r²SCAN+rVV10 relaxation in a fixed cell, 2 runs (4 atoms, 169 k-points, cell with vacuum): 47 s (3 steps) and 64 s (4 steps) on 4 vCPUs (AMD EPYC).", "r²SCAN+rVV10 single point with band energies (4 atoms, 144 k-points, bands at 90 k-points, cell with vacuum): 36 s on 4 vCPUs (AMD EPYC).", "Together these used 1.7 vCPU-hours."]}}